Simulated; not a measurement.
{"series": "The Sc adatom on Al3Sc (L12)", "what_changes": "the face", "about": "These values are gathered from the members' own records, and the series may have further members that aren't given here. A pair of members is compared in the methods that have both. The methods disagree on it if two put it in opposite orders, each by more than any stated margin, and it's otherwise too close to tell if one is within that margin. Signs are counted likewise. A percentage is null where the mean size is within the margin. Agreement between methods doesn't show that they're right.", "quantities": [{"quantity": "its migration barrier in the easiest direction, in eV", "methods_and_checks": ["Plane-wave DFT, on the structures of each member's meta-GGA, which began from a learned potential's search. PBEsol and RPBE are single points. A migration barrier is the highest saddle of the lowest route found on which the defect advances without end, over the lowest form that has the same atoms, which needn't lie on that route. The faces are bare and relaxed, and are ideal cuts unless a note says otherwise. A plane's energy here is the mean of an ideal cut's two sides, so a single face of another plane can be lower. This method missed its lab check. The main method differed from 11 measured barriers of a metal's own adatom, on faces of Al, Cu, Ir, Rh and W, by 22% on average (9 too high), and gave no value for 1 more. Our limit for passing is 20%. Vacancies, formation energies and compounds' faces are unchecked."], "members": [{"member": "(100)", "note": "Its cell has 80 sites. The search found other magnetic states, lower by up to 0.32 eV in r²SCAN, 0.08 eV in PBEsol and 0.13 eV in RPBE. Their energies are used, but their structures weren't relaxed again. r²SCAN tends to overstate metals' magnetism.", "r²SCAN": 0.33, "PBEsol": 0.35, "RPBE": 0.32}, {"member": "(110)", "note": "Its cell has 84 sites. In r²SCAN the Sc adatom on (110) rests at 0 K as Sc on Al's site and Al adatom, which is 0.00 eV lower, and its barrier counts from there. The search found other magnetic states, lower by up to 0.10 eV in r²SCAN. Their energies are used, but their structures weren't relaxed again. r²SCAN tends to overstate metals' magnetism.", "r²SCAN": 0.96, "PBEsol": 0.91, "RPBE": 0.87}, {"member": "(111)", "note": "Its cell has 60 sites.", "r²SCAN": 0.53, "PBEsol": 0.44, "RPBE": 0.48}, {"member": "(210)", "note": "Its cell has 88 sites. On the potential it also had a lower form that was too wide, deep or tangled to be followed. The search found other magnetic states, lower by up to 0.23 eV in r²SCAN and 0.10 eV in RPBE. Their energies are used, but their structures weren't relaxed again. r²SCAN tends to overstate metals' magnetism. In r²SCAN the Al adatom on (210) forms for under 0.15 eV, so in equilibrium this face wouldn't stay as it was cut. In r²SCAN the Al vacancy on (210) forms for under 0.15 eV, so in equilibrium this face wouldn't stay as it was cut. In r²SCAN the Sc adatom on (210) forms for under 0.15 eV, so in equilibrium this face wouldn't stay as it was cut.", "r²SCAN": 0.8, "PBEsol": 0.81, "RPBE": 0.76}, {"member": "(210), reconstructed in a doubled cell", "note": "Its cell has 132 sites. From the route's own lowest form its barrier is 0.99 eV in r²SCAN. Its face's top atoms have shifted, to a form that DFT puts under the ideal cut. The potential's search left paths untried or unsettled that might be lower. On the potential it also had a lower form that was too wide, deep or tangled to be followed. Its lowest form, or one on its route, disturbs atoms half a cell apart, and so feels its own image. A larger cell could change its energies by more than in our tests. No wider cell was run, for its cost. The search found other magnetic states, lower by up to 0.28 eV in r²SCAN and 0.10 eV in RPBE. Their energies are used, but their structures weren't relaxed again. r²SCAN tends to overstate metals' magnetism. In r²SCAN the Al adatom on (210) forms for under 0.15 eV, so in equilibrium this face wouldn't stay in this form.", "r²SCAN": 1.12, "PBEsol": 1.09, "RPBE": 1.03}, {"member": "(211)", "note": "Its cell has 96 sites. The search found other magnetic states, lower by up to 0.17 eV in r²SCAN. Their energies are used, but their structures weren't relaxed again. r²SCAN tends to overstate metals' magnetism.", "r²SCAN": 0.18, "PBEsol": 0.21, "RPBE": 0.22}], "agreement": {"margin": 0.05, "all methods": {"on_each_member's_sign": {"agree": 6, "disagree": 0}, "on_each_pair's_order": {"agree": 15, "disagree": 0}}, "PBEsol against r²SCAN": {"on_each_member's_sign": {"agree": 6, "disagree": 0}, "on_each_pair's_order": {"agree": 15, "disagree": 0}, "mean_difference": -0.0183, "mean_absolute_difference_as_percent_of_the_mean_size": 5.9, "mean_absolute_difference_in_changes_between_members_as_percent_of_their_mean_size": 12.4}, "RPBE against r²SCAN": {"on_each_member's_sign": {"agree": 6, "disagree": 0}, "on_each_pair's_order": {"agree": 15, "disagree": 0}, "mean_difference": -0.04, "mean_absolute_difference_as_percent_of_the_mean_size": 8.2, "mean_absolute_difference_in_changes_between_members_as_percent_of_their_mean_size": 13.1}}}, {"quantity": "its activation energy in the easiest direction, with its effective formation from the bulk at the exact composition, in eV", "methods_and_checks": ["Plane-wave DFT, on the structures of each member's meta-GGA, which began from a learned potential's search. PBEsol and RPBE are single points. A migration barrier is the highest saddle of the lowest route found on which the defect advances without end, over the lowest form that has the same atoms, which needn't lie on that route. The faces are bare and relaxed, and are ideal cuts unless a note says otherwise. A plane's energy here is the mean of an ideal cut's two sides, so a single face of another plane can be lower. This method missed its lab check. The main method differed from 11 measured barriers of a metal's own adatom, on faces of Al, Cu, Ir, Rh and W, by 22% on average (9 too high), and gave no value for 1 more. Our limit for passing is 20%. Vacancies, formation energies and compounds' faces are unchecked."], "members": [{"member": "(100)", "note": "Its cell has 80 sites. The search found other magnetic states, lower by up to 0.32 eV in r²SCAN, 0.08 eV in PBEsol and 0.13 eV in RPBE. Their energies are used, but their structures weren't relaxed again. r²SCAN tends to overstate metals' magnetism.", "r²SCAN": 2.92, "PBEsol": 2.97, "RPBE": 2.75}, {"member": "(110)", "note": "Its cell has 84 sites. In r²SCAN the Sc adatom on (110) rests at 0 K as Sc on Al's site and Al adatom, which is 0.00 eV lower, and its barrier counts from there. The search found other magnetic states, lower by up to 0.10 eV in r²SCAN. Their energies are used, but their structures weren't relaxed again. r²SCAN tends to overstate metals' magnetism.", "r²SCAN": 1.79, "PBEsol": 1.74, "RPBE": 1.55}, {"member": "(111)", "note": "Its cell has 60 sites.", "r²SCAN": 2.15, "PBEsol": 2.09, "RPBE": 1.98}, {"member": "(210), reconstructed in a doubled cell", "note": "Its cell has 132 sites. From the route's own lowest form its barrier is 0.99 eV in r²SCAN. Its face's top atoms have shifted, to a form that DFT puts under the ideal cut. The potential's search left paths untried or unsettled that might be lower. On the potential it also had a lower form that was too wide, deep or tangled to be followed. Its lowest form, or one on its route, disturbs atoms half a cell apart, and so feels its own image. A larger cell could change its energies by more than in our tests. No wider cell was run, for its cost. The search found other magnetic states, lower by up to 0.28 eV in r²SCAN and 0.10 eV in RPBE. Their energies are used, but their structures weren't relaxed again. r²SCAN tends to overstate metals' magnetism. In r²SCAN the Al adatom on (210) forms for under 0.15 eV, so in equilibrium this face wouldn't stay in this form.", "r²SCAN": 1.75, "PBEsol": 1.76, "RPBE": 1.61}, {"member": "(211)", "note": "Its cell has 96 sites. The search found other magnetic states, lower by up to 0.17 eV in r²SCAN. Their energies are used, but their structures weren't relaxed again. r²SCAN tends to overstate metals' magnetism.", "r²SCAN": 1.57, "PBEsol": 1.57, "RPBE": 1.51}], "agreement": {"margin": 0.05, "all methods": {"on_each_member's_sign": {"agree": 5, "disagree": 0}, "on_each_pair's_order": {"agree": 8, "disagree": 0, "too_close_to_tell": 2}}, "PBEsol against r²SCAN": {"on_each_member's_sign": {"agree": 5, "disagree": 0}, "on_each_pair's_order": {"agree": 9, "disagree": 0, "too_close_to_tell": 1}, "mean_difference": -0.01, "mean_absolute_difference_as_percent_of_the_mean_size": 1.7, "mean_absolute_difference_in_changes_between_members_as_percent_of_their_mean_size": 9.0}, "RPBE against r²SCAN": {"on_each_member's_sign": {"agree": 5, "disagree": 0}, "on_each_pair's_order": {"agree": 8, "disagree": 0, "too_close_to_tell": 2}, "mean_difference": -0.156, "mean_absolute_difference_as_percent_of_the_mean_size": 7.7, "mean_absolute_difference_in_changes_between_members_as_percent_of_their_mean_size": 12.6}}}]}